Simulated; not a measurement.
{"formula": "C18H32MnN2O8P2", "space_group": "P-1", "property": "electronic permittivity and Born charges", "method": {"name": "HSE06 perturbation theory, with the ions held, on the structure from r²SCAN+rVV10, in its magnetic order", "program": "dft", "known_error": "In our tests of HSE06 on 15 magnetic insulators, beside four in which it gave no value or didn't finish, the electronic permittivity was typically 6% from the measured one, and no crystal's mean error was much over 10%, except in two compounds of Eu, whose values were 20 and 51% too high, but no tested crystal was molecular or hydrogen-bonded or was made of layers or chains."}, "notes": ["The indices and the reflectance, at normal incidence, hold well below the gap and above the vibrations, and the polarisability is by Clausius and Mossotti's relation. A single permittivity is a mean over directions, and the single index and the reflectance follow from the mean electronic permittivity. The principal indices are listed lowest first, and the birefringence is their spread.", "Tensors have x along a and y in the plane of a and b, and a Born tensor is that of the atom at its site's listed position, with a row for each direction of the field. An element's sites are numbered in the structure's order.", "The structure's stability wasn't tested in HSE06.", "The remaining notes are on the crystal's structure and ground state.", "Without a U, the gap in r²SCAN+rVV10 of a compound with moments on an open d shell can be several times too narrow.", "r²SCAN+rVV10 can choose the wrong magnetic order, or give one to a crystal that really has none."], "caution": "Some of these results are doubtful; see the notes after them.", "values": {"electronic_permittivity": 2.59, "refractive_index": 1.61, "principal_refractive_indices": [1.513, 1.605, 1.702], "birefringence": 0.189, "reflectance_below_the_gap": 0.054, "electronic_polarisability_Å3_per_formula_unit": 46.1, "electronic_permittivity_tensor": [[2.65, 0.03, -0.16], [0.03, 2.34, 0.13], [-0.16, 0.13, 2.77]], "born_charges_e": [{"site": "N", "mean": -0.7, "tensor": [[-0.63, 0.11, 0.34], [0.07, -0.43, -0.11], [0.38, -0.15, -1.04]]}, {"site": "H1", "mean": 0.11, "tensor": [[0.02, -0.07, 0.01], [-0.03, 0.14, -0.02], [-0.03, -0.05, 0.16]]}, {"site": "H2", "mean": 0.02, "tensor": [[0.05, -0.06, -0.08], [-0.03, 0.03, -0.09], [-0.02, -0.09, -0.01]]}, {"site": "H3", "mean": -0.03, "tensor": [[0.01, -0.05, 0.1], [-0.02, 0.02, 0.11], [0.03, 0.13, -0.12]]}, {"site": "H4", "mean": 0.57, "tensor": [[0.84, -0.27, 0.07], [-0.27, 0.47, 0.01], [0.11, -0.04, 0.39]]}, {"site": "H5", "mean": 0.01, "tensor": [[0.01, 0.11, 0], [0.06, -0.09, -0.01], [-0.01, 0.01, 0.11]]}, {"site": "H6", "mean": 0.11, "tensor": [[0.15, -0.09, -0.04], [-0.05, 0.16, -0.05], [-0.05, -0.05, 0.03]]}, {"site": "H7", "mean": -0.01, "tensor": [[0.07, 0.08, -0.01], [0.17, -0.17, -0.03], [0.03, -0.08, 0.08]]}, {"site": "H8", "mean": 0.72, "tensor": [[1.14, 0.36, -0.4], [0.33, 0.44, -0.1], [-0.32, -0.06, 0.59]]}, {"site": "H9", "mean": -0.03, "tensor": [[0.1, -0.05, 0.01], [-0.04, -0.03, 0.06], [0.03, 0.13, -0.15]]}, {"site": "H10", "mean": 0.85, "tensor": [[0.55, -0.51, -0.25], [-0.46, 1.43, 0.48], [-0.29, 0.62, 0.58]]}, {"site": "H11", "mean": -0.04, "tensor": [[0.05, -0.02, 0.07], [-0.06, -0.01, 0.15], [0.1, 0.08, -0.15]]}, {"site": "H12", "mean": 0.05, "tensor": [[0.11, 0.02, -0.02], [0, 0, -0.07], [-0.02, -0.07, 0.05]]}, {"site": "H13", "mean": 0.14, "tensor": [[0.04, -0.03, 0.05], [0, 0.22, 0.02], [0.05, 0.04, 0.17]]}, {"site": "H14", "mean": 0.14, "tensor": [[0.17, 0.02, -0.03], [0.05, 0.19, -0.03], [0.02, -0.03, 0.07]]}, {"site": "H15", "mean": 0.0, "tensor": [[-0.17, -0.02, 0.02], [-0.09, 0.1, -0.02], [-0.04, -0.03, 0.08]]}, {"site": "H16", "mean": 0.01, "tensor": [[-0.15, 0.01, -0.02], [0.06, 0.08, -0.01], [-0.03, -0.02, 0.11]]}, {"site": "Mn", "mean": 2.59, "tensor": [[2.37, -0.38, -0.18], [-0.46, 2.66, -0.22], [-0.26, 0.04, 2.73]]}, {"site": "C1", "mean": 0.02, "tensor": [[0.04, -0.05, 0.07], [0.02, 0.03, -0.01], [-0.06, -0.01, 0]]}, {"site": "C2", "mean": 0.25, "tensor": [[0.38, 0.04, -0.47], [0.1, 0.04, -0.02], [0.02, 0.12, 0.33]]}, {"site": "C3", "mean": -0.31, "tensor": [[-0.52, 0.1, 0.44], [-0.03, -0.11, 0.09], [0.15, 0.02, -0.3]]}, {"site": "C4", "mean": -0.22, "tensor": [[-0.15, 0.02, 0.06], [0, -0.24, 0.1], [0.08, 0.08, -0.27]]}, {"site": "C5", "mean": 0.02, "tensor": [[-0.02, -0.03, -0.03], [-0.04, 0.07, -0.06], [0.05, 0.09, 0]]}, {"site": "C6", "mean": -0.03, "tensor": [[-0.04, 0.02, -0.05], [-0.06, -0.01, 0], [0.01, -0.06, -0.04]]}, {"site": "C7", "mean": 0.29, "tensor": [[0.15, 0.06, 0.17], [-0.09, 0.08, 0.22], [-0.31, 0.08, 0.63]]}, {"site": "C8", "mean": 0.34, "tensor": [[0.4, 0.06, -0.14], [0.05, 0.09, 0.11], [-0.12, 0.11, 0.52]]}, {"site": "C9", "mean": -0.3, "tensor": [[-0.03, -0.02, -0.12], [0.1, -0.15, -0.24], [0.18, -0.15, -0.73]]}, {"site": "P", "mean": 2.96, "tensor": [[2.88, -0.31, -0.16], [-0.17, 3.03, 0.19], [-0.11, 0, 2.96]]}, {"site": "O1", "mean": -1.24, "tensor": [[-1.59, -0.16, 0.19], [-0.24, -1.12, -0.07], [0.11, -0.05, -1.01]]}, {"site": "O2", "mean": -1.67, "tensor": [[-1.34, 0.52, -0.12], [0.52, -2.3, 0.31], [-0.14, 0.27, -1.37]]}, {"site": "O3", "mean": -1.57, "tensor": [[-1.31, 0.21, -0.13], [0.15, -1.7, -0.63], [-0.25, -0.63, -1.71]]}, {"site": "O4", "mean": -1.75, "tensor": [[-2.39, 0.19, 0.55], [0.24, -1.57, -0.17], [0.57, -0.22, -1.28]]}]}, "structure": {"cell": {"a": 6.561, "b": 8.665, "c": 10.166, "alpha": 78.41, "beta": 84.64, "gamma": 80.74}, "sites": [["N", "2i", 0.1971, 0.9823, 0.8096], ["H", "2i", 0.0271, 0.0884, 0.2838], ["H", "2i", 0.0227, 0.5227, 0.8123], ["H", "2i", 0.032, 0.5389, 0.636], ["H", "2i", 0.0251, 0.2871, 0.0374], ["H", "2i", 0.0766, 0.349, 0.7416], ["H", "2i", 0.1712, 0.9213, 0.4972], ["H", "2i", 0.1885, 0.7221, 0.3866], ["H", "2i", 0.2587, 0.2479, -0.0084], ["H", "2i", 0.2699, 0.5279, 0.4763], ["H", "2i", 0.3184, 0.5113, 0.9571], ["H", "2i", 0.3126, 0.2975, 0.3676], ["H", "2i", 0.3453, 0.3167, 0.191], ["H", "2i", 0.3373, 0.9379, 0.32], ["H", "2i", 0.4465, 0.0466, 0.8857], ["H", "2i", 0.4527, 0.6357, 0.3747], ["H", "2i", 0.5337, 0.3715, 0.2802], ["Mn", "1a", 0, 0, 0], ["C", "2i", 0.0152, 0.5327, 0.2679], ["C", "2i", 0.1256, 0.9476, 0.7015], ["C", "2i", 0.2385, 0.9533, 0.5792], ["C", "2i", 0.2475, 0.5397, 0.2642], ["C", "2i", 0.2932, 0.6115, 0.3821], ["C", "2i", 0.3681, 0.3718, 0.2751], ["C", "2i", 0.3879, 0.021, 0.7974], ["C", "2i", 0.4371, 0.9966, 0.5644], ["C", "2i", 0.4891, 0.9703, 0.3213], ["P", "2i", 0.3278, 0.6655, 0.1075], ["O", "2i", 0.1407, 0.2002, 0.0419], ["O", "2i", 0.2296, 0.8354, 0.1074], ["O", "2i", 0.2325, 0.6062, 0.9908], ["O", "2i", 0.4377, 0.3612, 0.9116]], "relaxed_in": "r²SCAN+rVV10", "starting_structure": "a measured one from the Crystallography Open Database"}, "ground_state": {"method": "r²SCAN+rVV10", "program": "dft", "energy_above_hull_meV_per_atom": 115, "magnetic_order": "ferromagnetic", "kind_of_order_is_decided_in_this_method": false}, "notes_on_the_results": {"notes": ["Where the gap without exact exchange is narrow or closed, as it is here, HSE06's electronic permittivity can be far off.", "The remaining notes are on the crystal's structure and ground state.", "Its volume ends 7% smaller than in the measured structure from which it began. The calculation leaves out thermal and zero-point expansion.", "The magnetic order is undecided, since the lowest states are too close to rank with confidence."]}, "run_times": {"this_property": ["HSE06 single point (63 atoms, 18 k-points, spin-polarised): 2.2 min on 16 vCPUs (Intel Xeon).", "HSE06 DFPT permittivity and Born charges with their ground state (63 atoms, 18 k-points, further k-points of its own for the field's response, spin-polarised): 19 min on 32 vCPUs (Intel Xeon).", "Together these used 11 vCPU-hours."]}}